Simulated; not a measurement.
{"formula": "LaYNiPd", "space_group": "Amm2", "property": "surface energy and work function", "of": {"face": "(1 0 0)", "terminations": ["YPd, with LaNi at 2.28 Å beneath it as cut", "LaNi, with YPd at 2.28 Å beneath it as cut"]}, "method": {"name": "r²SCAN on a slab", "program": "dft", "known_error": "In our r²SCAN tests, work functions were 0.2 eV too low on average and up to 0.7 (37 faces of 16 crystals), and five elements' mean surface energies within 21% of measurement; compounds' are untested."}, "notes": ["The slab has no spin, so any moment that Ni would take up at the face is left out.", "The surface stress is rough: in our test on one face of a metal, it went from 0.8 to 1.9 N/m with the mesh and the thickness.", "The cut breaks 15.1 La–Y (3.67 to 3.77 Å), 10.1 La–Pd (3.06 Å), 10.1 Y–Ni (3.03 Å) and 5.0 Ni–Pd (2.82 Å) bonds per nm², for the two new faces together.", "The slab's two sides differ, so its energy and stress are their means, and any pair of numbers is in the order of the terminations.", "The slab is bare and stoichiometric. A learned potential (PET-OMat) chose its cut and starting positions, from which r²SCAN relaxed it, with its middle held. A reconstruction may have been missed, and no other thickness was tried."], "values": {"mean_surface_energy_J_per_m2": 1.14, "work_function_eV": [3.46, 2.8], "mean_tensile_surface_stress_averaged_over_directions_N_per_m": 0.7, "outer_atoms_move_out_from_slab_middle_A": [{"Y": -0.19, "Pd": -0.16}, {"La": 0.05, "Ni": -0.32}]}, "structure": {"cell": {"a": 4.566, "b": 3.838, "c": 10.358}, "sites": [["La", "2a", 0, 0, 0], ["Y", "2b", 0.5, 0, 0.277], ["Ni", "2a", 0, 0, 0.7257], ["Pd", "2b", 0.5, 0, 0.5662]], "relaxed_in": "r²SCAN", "starting_structure": "a calculated one from the Alexandria database", "slab": {"atoms": 12, "thickness_A": 13.7, "surface_cell": {"a": 3.84, "b": 5.52, "gamma": 110.3}}}, "ground_state": {"method": "r²SCAN", "program": "dft", "energy_above_hull_meV_per_atom": 41, "magnetic_order": "none"}, "run_times": {"this_property": ["The learned potential PET-OMat, first guess at the structure, which DFT may not use (4 atoms): 8 s on 4 vCPUs (AMD EPYC).", "The learned potential PET-OMat, screening and relaxations of candidate slabs, 3 runs (at most 112 atoms): from 21 s (1 face) to 2.4 min (13 faces) on 16 vCPUs, summing to 3.3 min.", "r²SCAN relaxation in a fixed cell, 4 runs (cell with vacuum): from 33 s (12 atoms, 100 k-points, 4 steps) to 2.9 min (32 atoms, 32 k-points, 6 steps) on 16 vCPUs (Intel Xeon), summing to 5.5 min.", "r²SCAN single point, 6 runs: from 19 s (4 atoms, 15×15×15 k-mesh) to 2.4 min (32 atoms, 60 k-points, cell with vacuum) on 16 vCPUs (Intel Xeon), summing to 6.7 min.", "r²SCAN single point, 2 runs (4 atoms): 83 s (2,280 k-points) and 85 s (2,340 k-points) on 4 vCPUs (Intel Xeon).", "Together these used 4.3 vCPU-hours.", "These runs were for 4 cuts of its faces together."]}}